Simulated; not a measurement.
{"formula": "Ca8In", "space_group": "I4/mmm", "property": "orbital make-up of the electronic states", "method": {"name": "r²SCAN, with Löwdin's projections of the states", "program": "our DFT code", "known_error": "In our tests on 61 crystals, our DFT code and VASP agreed within 0.05 eV on a centre and 1 point on a share nine times in ten, but another choice of orbitals often changes a share by 10 to 60% of itself, and typically moves a centre by 0.1 eV, or by 0.3 for an early metal's d and 0.7 for a metal's p."}, "notes": ["Our DFT code projects the states on free atoms' orbitals, made orthogonal by Löwdin's method, and our own script averages over energy, so counts and shares are approximate.", "A shell's centre is the mean energy of the middle 80% of its filled states, over all its element's atoms, and its marks are the means around their 10% and 90% points. Its count includes its share of the bonds, so a formally empty shell has one too.", "Energies are from the Fermi level, and states are counted down to −17 eV. A shell may have gaps between its marks, so its centre is a mean and needn't be a level. Weight in a distant band can pull a mark far out, and the centre too.", "Densities of states are of both spins, and are converged to about 5%, except beside narrow peaks and in dips. Those at the Fermi level are averaged over about 0.1 eV, so beside a steep edge they take in its tail.", "The rest of the states lies in shells that aren't named, such as most elements' outer s, or in no orbital, as between the atoms. Most metals' empty p shells aren't projected on, so their neighbours' counts and shares take in part of that weight.", "The empty d shell of Ca is projected on for the shares, and not for the counts.", "The d shell of Ca is wide enough to take in part of the neighbours' states, so its weight at the Fermi level can be too high.", "These states are calculated without spin–orbit coupling, which would split In 5p."], "values": {"filled_shells": {"In 5s": {"electrons_per_atom": 1.7, "centre_eV": -4.97, "lower_mark_eV": -5.6, "upper_mark_eV": -2.2}, "In 5p": {"electrons_per_atom": 3.9, "centre_eV": -1.09, "lower_mark_eV": -2.5, "upper_mark_eV": -0.3}}, "states_at_the_fermi_level_per_eV_per_atom": 0.69, "mean_states_per_eV_per_atom_in_ranges_from_the_fermi_level": {"−1.5 to 0 eV": 0.76, "−0.3 to 0 eV": 0.86, "0 to 0.3 eV": 0.79, "0 to 1.5 eV": 1.35}, "shares_at_the_fermi_level_percent": {"Ca 3d": 66, "In 5p": 8, "the rest": 26}, "states_at_the_fermi_level_per_eV_per_atom_of_its_element": {"Ca 3d": 0.52, "In 5s": 0.01, "In 5p": 0.48}}, "structure": {"cell": {"a": 11.292, "c": 5.39}, "sites": [["Ca", "8h", 0.3444, 0.3444, 0], ["Ca", "8i", 0.3225, 0, 0], ["In", "2a", 0, 0, 0]], "relaxed_in": "r²SCAN", "starting_structure": "a calculated one from the Alexandria database"}, "ground_state": {"method": "r²SCAN", "program": "our DFT code", "energy_above_hull_meV_per_atom": 59, "magnetic_order": "none"}, "notes_on_the_results": {"notes": ["Within 1.5 eV of the Fermi level the density of states, per eV and atom and averaged over about 0.1 eV, is highest (2.29) at +1.10 eV. It stays above half of that from +0.68 to +1.48 eV. Within 1.5 eV of the Fermi level it is lowest (0.46) at −1.20 eV."]}, "run_times": {"this_property": ["Our DFT code, r²SCAN single point with density of states, 2 runs (9 atoms, 7×7×7 k-mesh, 14×14×14 k-mesh for the density of states): 20 to 21 s each on 16 vCPUs (AMD EPYC).", "Of these, the runs added for the analysis of the shells (methods run: r²SCAN) used 5.6 vCPU-minutes.", "Of these, the runs added for the analysis of the Fermi level (methods run: r²SCAN) used 5.3 vCPU-minutes.", "A calculation may also rest on runs that weren't added for it."]}}